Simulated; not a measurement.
{"formula": "Ba2RuCuGa6", "space_group": "R-3m", "property": "plasma frequency and Fermi velocity", "method": {"name": "r²SCAN", "program": "The DFT code and BoltzTraP2 26.3.1", "known_error": "In our tests on 28 metals, its plasma frequencies missed the measured ones by 13% in the median and were mostly too high, most of all in the magnets Fe and FeSn, at 1.7 and 2.6 times the measured."}, "notes": ["BoltzTraP2 interpolated the bands from 2001 irreducible k-points. The sums over the Fermi surface are at 300 K, without spin–orbit coupling. The plasma frequency is Drude's, unscreened. All electrons are taken to have one mean free path λ, which isn't calculated. Correlations that make electrons heavier are left out."], "structure": {"cell": {"a": 6.598, "c": 17.478}, "sites": [["Ba", "6c", 0, 0, 0.2101], ["Ru", "3a", 0, 0, 0], ["Cu", "3b", 0, 0, 0.5], ["Ga", "18h", 0.1358, 0.8642, 0.6121]], "relaxed_in": "r²SCAN", "starting_structure": "a calculated one from the Alexandria database"}, "values": {"plasma_frequency_eV": 2.61, "rms_fermi_velocity_1e5_m_per_s": 3.55, "resistivity_times_mean_free_path_1e-16_ohm_m2": 28.9, "lowest_plasma_frequency_eV": 2.33, "highest_plasma_frequency_eV": 2.74, "resistivity_times_mean_free_path_along_best_axis_1e-16_ohm_m2": 26.0, "resistivity_times_mean_free_path_along_worst_axis_1e-16_ohm_m2": 37.0}, "ground_state": {"method": "r²SCAN", "program": "dft", "energy_above_hull_meV_per_atom": 83, "magnetic_order": "none"}, "notes_on_the_results": {"notes": ["The plasma frequency is 2.74 eV in the ab plane and 2.33 along c, with a root mean square of 2.61. On their own k-mesh, these sums have 0.46 states per eV and atom at the Fermi level.", "The resistivity times λ is 26.0 × 10⁻¹⁶ Ω m² in the ab plane and 37.0 along c, with a harmonic mean of 28.9.", "The remaining notes are on the crystal's structure and ground state.", "The crystal's relaxation began in space group C2/m with 10 atoms in the primitive cell, and ended within 0.03 Å of the higher symmetry of space group R-3m."]}, "run_times": {"this_property": ["r²SCAN single point with band energies, 8 runs (10 atoms, 192 k-points): from 17 s (bands at 95 k-points) to 57 s (bands at 282 k-points) on 16 vCPUs, summing to 4.4 min.", "BoltzTraP2, band interpolation and Boltzmann transport, 4 runs (10 atoms): from 2 s (5 bands, 95 irreducible k-points) to 18 s (6 bands, 2,001 irreducible k-points) on 4 vCPUs (AMD EPYC), summing to 28 s.", "Together these used 73 vCPU-minutes."]}}